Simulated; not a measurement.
{"molecule": "ZrF4(PMe3)", "what": "How tetrafluoro(trimethylphosphine)zirconium ionises, takes up an electron and breaks into ions, in the gas", "formula": "C3H9F4PZr", "ligands": {"PMe3": "trimethylphosphine"}, "about": "Each species is calculated as one molecule in vacuum, in its lowest form found. Molecules are chosen to fill series, and some have never been made.", "series": ["The ions of MF4(PMe3), in the gas", "The ions of ZrF4L (L neutral), in the gas", "Ions by the loss of F from MF4(PMe3), in the gas", "Ions by the loss of F from ZrF4L (L neutral), in the gas", "Ions by the loss of PMe3 from MF4(PMe3), in the gas", "Ions by the loss of L from ZrF4L (L neutral), in the gas"], "method": {"program": "PySCF 2.15.1, with density fitting. Our own code converges most of its orbitals, by direct minimisation, moves the atoms, and does some of its sums in a faster order.", "structures": "Relaxed in ωB97X-D3(BJ) and def2-TZVP (def2-SVP on C and H past 12 atoms), with core potentials beyond Kr, and with diffuse s and p functions for an anion. Differences of its forces gave the harmonic vibrations. Hirshfeld's charges and spins rest on spherical, spin-restricted Hartree–Fock atoms in their ground configurations, with fractional fillings.", "search": "A neutral's shapes, conformers and spins were searched with the learned potential OrbMol-v2, and then with DFT. Each ion was relaxed in its likely spins, first in def2-SVP, from the neutral's structure, from forms that the potential proposed and, with up to 8 atoms, from stretched and bent ones. It's the lowest form that any start reached, even if its bonds changed. Other isomers weren't searched for, and may lie lower. A second search for ZrF3(PMe3)⁻ started with a neutral ligand pulled off. For ZrF4(PMe3)⁺ and ZrF4(PMe3)⁻, a low form with other bonds that the search had passed over was then tried in ωB97M-V. Whatever its spin, such a further form is given only if, with the shared terms, it's over 0.05 eV below the first in ωB97M-V, and below it in another functional too.", "energies": "Differences of single points on those structures, with all electrons and scalar relativity (X2C), in x2c-TZVPPall with diffuse s, p and d functions (on H, x2c-TZVPall with a diffuse s). Each electronic state is the lowest found in ωB97X-D3(BJ), and the other methods start from it. Open shells are unrestricted, and so is a singlet where that was found to lower it. The main method is ωB97M-V, whose VV10 term is added after convergence, and B2GP-PLYP is a double hybrid. Each species has the spin that is lowest in ωB97M-V, unless all three other functionals put another lower. PBE0, and r²SCAN more so, tend to spread a hole or an extra electron too widely, which makes such ions too stable. An anion counts only if it holds its electron, in ωB97M-V and at its own structure, since the energy of one that doesn't depends on the basis.", "shared_terms": "Every method's value includes the same spin–orbit shift, from two-component X2C with Boettger's screening, in a split-valence basis, with 30% exact and 70% non-collinear Slater exchange, whose spin part is scaled where a transition metal's spin would otherwise change. In tests that scaling itself lowered a state by up to 0.14 eV (2% of an ionisation energy), and which states had it isn't recorded. The shift can also miss much of a degenerate level's lowering, which matters most in small radicals of heavy metals. Adiabatic values and thresholds are for 0 K, with the same unscaled zero-point energies. Vertical ones have none. An affinity is positive where the anion lies below the neutral.", "neutrals_whose_search_was_refined_in_PBE0-D3(BJ)_in_dft": ["ZrF4(PMe3)", "ZrF4", "PMe3"]}, "checks_against_measurements": ["On 24 measured vertical ionisation energies of transition metals' compounds (d⁰ and d¹⁰ halides and oxides, metallocenes and two carbonyls), ωB97M-V is off by a mean of 0.22 eV (2.3%), which passes the limit of 5% that was set beforehand, as do its trends. It had no case like this one, so this counts as unchecked.", "On 23 measured adiabatic ionisation energies of transition metals' compounds (small oxides, carbonyls, Cp compounds and three monofluorides), ωB97M-V is off by a mean of 0.22 eV (2.9%), which passes the limit of 5% that was set beforehand, as do its trends. It had no case like this one, so this counts as unchecked.", "On 36 measured adiabatic electron affinities of transition metals' compounds (mostly oxides and carbonyls, with only two halides), ωB97M-V is off by a mean of 0.20 eV (9.8%), which passes the limit of 12% that was set beforehand, as do its trends. It had no case like this one, so this counts as unchecked.", "On 14 measured vertical detachment energies (two thirds of them of metal halides' closed-shell anions), ωB97M-V is off by a mean of 0.13 eV (2.7%), but that is too few to judge. It gave no value for 1 more. Its mean signed error is -2.0%, and its largest is 0.22 eV. Its differences between related molecules are 17% off, and 5 of the 5 that are clearly not zero have the right sign. The other methods' mean errors are PBE0-D3(BJ) 11.1% on 14, r²SCAN-D4 15.0% on 14, B2GP-PLYP-D3(BJ) 5.4% on 14, CCSD(T) 1.2% on 14.", "On 16 measured thresholds of dissociative ionisation (of halomethanes, three hydrides and three carbonyls), ωB97M-V is off by a mean of 0.25 eV (2.1%), which passes the limit of 3% that was set beforehand, as do its trends. It had no case like this one, so this counts as unchecked.", "Vertical affinities and the other thresholds have no check of their own."], "check_of_the_search": "120 of these molecules, of up to 25 atoms, were drawn at random and calculated again from other starts, with twice the search. Of 63 main-group ones, 59 kept their ionisation energies and adiabatic affinity within 0.05 eV (about 0.5% of an ionisation energy), and in 1 a value changed by over 0.2 eV or only one search found the ion. Of 57 with a transition metal, 54 kept their ionisation energies and adiabatic affinity within 0.05 eV (about 0.5% of an ionisation energy), and in none a value changed by over 0.2 eV or only one search found the ion.", "check_in_a_second_code": "Psi4 1.11 repeated ωB97M-V's single points for 56 small molecules drawn at random, from its own first guess and with no search for the electronic state. Of 99 adiabatic ionisation energies and affinities, 88 agree within 0.02 eV (about 0.2% of an ionisation energy, or 1% of an affinity), and 9 differ by over 0.1 eV. In 8 of those Psi4's total energies are the higher, as they would be if it stopped in a higher state. The median difference is 0.3 meV. ", "ionisation": {"vertical_ionisation_energy": {"eV": {"ωB97M-V": 9.87, "PBE0-D3(BJ)": 9.64, "r²SCAN-D4": 9.41, "B2GP-PLYP-D3(BJ)": 9.8}, "agreement": "They agree on its sign, and span 0.46 eV (5% of ωB97M-V's).", "of_which_eV": {"spin–orbit": 0.0}}, "adiabatic_ionisation_energy": {"eV": {"ωB97M-V": 8.45, "PBE0-D3(BJ)": 8.28, "r²SCAN-D4": 8.16, "B2GP-PLYP-D3(BJ)": 8.43}, "agreement": "They agree on its sign, and span 0.29 eV (3% of ωB97M-V's).", "of_which_eV": {"zero-point": -0.03, "spin–orbit": 0.0}}, "the_ion's_relaxation_from_the_neutral's_structure_in_ωB97M-V_eV": -1.39, "the_orbital_that_is_emptied_in_ωB97M-V": {"percent_on": {"P 3p": 53, "C 2p": 11, "H 1s": 10, "F 2p": 9, "P 3s": 7, "Zr 4d": 4}, "rms_radius_Å": 1.9, "without_that_electron_it_is_a": "doublet"}}, "attachment": {"adiabatic_electron_affinity": {"eV": {"ωB97M-V": -0.01, "PBE0-D3(BJ)": -0.03, "r²SCAN-D4": 0.04, "B2GP-PLYP-D3(BJ)": -0.06}, "agreement": "They leave its sign open, as one is within 0.05 eV of zero, and span 0.10 eV.", "of_which_eV": {"zero-point": 0.05, "spin–orbit": 0.0}}, "anion's_vertical_detachment_energy": {"eV": {"ωB97M-V": 0.88, "PBE0-D3(BJ)": 0.92, "r²SCAN-D4": 0.89, "B2GP-PLYP-D3(BJ)": 0.83}, "agreement": "They agree on its sign, and span 0.09 eV (10% of ωB97M-V's).", "of_which_eV": {"spin–orbit": 0.0}}, "the_extra_electron's_orbital_in_the_relaxed_anion_in_ωB97M-V": {"percent_on": {"Zr 4d": 60, "Zr 5s": 16, "F 2p": 7, "beyond the free atoms' filled and partly filled shells": 10}, "rms_radius_Å": 2.0, "without_that_electron_it_is_a": "singlet"}, "notes": ["At the neutral's structure, ZrF4(PMe3)⁻ isn't bound in these calculations, so no vertical affinity is given.", "In ωB97M-V the anion lies above the neutral and a free electron, so it's at best metastable.", "With its dipole of 6.2 D in ωB97M-V, the neutral probably does hold an electron at its own structure, in a diffuse orbital, by up to a few tenths of an eV."]}, "breaking": {"a_threshold_is": "The least energy that an electron has to bring, for two parts at rest in their lowest forms. An ion can appear later than that, since no barrier or rate of breaking is calculated, and attachment happens only at the molecule's resonances, which aren't calculated either. A negative threshold means that the step gives out energy. To break a bond into neutrals or an ion pair, an electron usually has to excite the molecule first, which can take several eV more than the energy given. Only the breaks that are listed were calculated, and another, such as one within a ligand or the loss of H2 or HX, may need less.", "breaks": [{"parts": [{"species": "ZrF3(PMe3)", "name": "trifluoro(trimethylphosphine)zirconium", "spins": {"ZrF3(PMe3)": "doublet", "ZrF3(PMe3)⁺": "singlet", "ZrF3(PMe3)⁻": "singlet"}, "in_ωB97M-V_eV": {"adiabatic ionisation energy": 5.5, "adiabatic electron affinity, to ZrF3(PMe3)⁻ (as loosely held pieces)": 0.39}, "notes": ["ZrF3(PMe3)⁻ has 1 stretched or broken Zr–P bond (5.20 Å). Without the long bond, its pieces are ZrF3 (Hirshfeld charge -0.91) and C3H9P (Hirshfeld charge -0.09)."]}, {"species": "F", "name": "fluorine atom", "spins": {"F": "doublet", "F⁺": "triplet", "F⁻": "singlet"}, "in_ωB97M-V_eV": {"adiabatic ionisation energy": 17.43, "adiabatic electron affinity": 3.34}}], "thresholds": [{"bond dissociation energy at 0 K": "ZrF4(PMe3) → ZrF3(PMe3) + F", "eV": {"ωB97M-V": 6.69, "PBE0-D3(BJ)": 6.5, "r²SCAN-D4": 6.63, "B2GP-PLYP-D3(BJ)": 6.7}, "agreement": "They agree on its sign, and span 0.20 eV (3% of ωB97M-V's).", "of_which_eV": {"zero-point": -0.07, "spin–orbit": 0.0}}, {"dissociative ionisation": "e⁻ + ZrF4(PMe3) → ZrF3(PMe3)⁺ + F + 2 e⁻", "eV": {"ωB97M-V": 12.19, "PBE0-D3(BJ)": 11.96, "r²SCAN-D4": 12.11, "B2GP-PLYP-D3(BJ)": 12.14}, "agreement": "They agree on its sign, and span 0.23 eV (2% of ωB97M-V's).", "of_which_eV": {"zero-point": -0.04, "spin–orbit": 0.0}, "dissociation_energy_of_ZrF4(PMe3)⁺_into_these_in_ωB97M-V_eV": 3.74}, {"dissociative ionisation": "e⁻ + ZrF4(PMe3) → ZrF3(PMe3) + F⁺ + 2 e⁻", "eV": {"ωB97M-V": 24.12, "PBE0-D3(BJ)": 23.93, "r²SCAN-D4": 24.16, "B2GP-PLYP-D3(BJ)": 24.07}, "agreement": "They agree on its sign, and span 0.23 eV (1% of ωB97M-V's).", "of_which_eV": {"zero-point": -0.07, "spin–orbit": 0.0}, "dissociation_energy_of_ZrF4(PMe3)⁺_into_these_in_ωB97M-V_eV": 15.67}, {"dissociative attachment": "e⁻ + ZrF4(PMe3) → ZrF3(PMe3)⁻ (as loosely held pieces) + F", "eV": {"ωB97M-V": 6.3, "PBE0-D3(BJ)": 6.32, "r²SCAN-D4": 6.49, "B2GP-PLYP-D3(BJ)": 6.43}, "agreement": "They agree on its sign, and span 0.19 eV (3% of ωB97M-V's).", "of_which_eV": {"zero-point": -0.11, "spin–orbit": 0.0}, "dissociation_energy_of_ZrF4(PMe3)⁻_into_these_in_ωB97M-V_eV": 6.29}, {"dissociative attachment": "e⁻ + ZrF4(PMe3) → ZrF3(PMe3) + F⁻", "eV": {"ωB97M-V": 3.35, "PBE0-D3(BJ)": 3.28, "r²SCAN-D4": 3.35, "B2GP-PLYP-D3(BJ)": 3.34}, "agreement": "They agree on its sign, and span 0.07 eV (2% of ωB97M-V's).", "of_which_eV": {"zero-point": -0.07, "spin–orbit": 0.0}, "dissociation_energy_of_ZrF4(PMe3)⁻_into_these_in_ωB97M-V_eV": 3.34}, {"ion pair": "e⁻ + ZrF4(PMe3) → ZrF3(PMe3)⁺ + F⁻ + e⁻", "eV": {"ωB97M-V": 8.86, "PBE0-D3(BJ)": 8.74, "r²SCAN-D4": 8.83, "B2GP-PLYP-D3(BJ)": 8.79}, "agreement": "They agree on its sign, and span 0.12 eV (1% of ωB97M-V's).", "of_which_eV": {"zero-point": -0.04, "spin–orbit": 0.0}}]}, {"parts": [{"species": "ZrF4", "name": "zirconium tetrafluoride", "spins": {"ZrF4": "singlet", "ZrF4⁺": "doublet", "ZrF4⁻": "doublet"}, "in_ωB97M-V_eV": {"adiabatic ionisation energy": 13.81, "adiabatic electron affinity": 0.55}}, {"species": "PMe3", "name": "trimethylphosphine", "spins": {"PMe3": "singlet", "PMe3⁺": "doublet"}, "in_ωB97M-V_eV": {"adiabatic ionisation energy": 7.79}, "notes": ["No form of PMe3⁻ was found that holds its electron and lies less than 1 eV above PMe3, in ωB97X-D3(BJ) and without zero-point energy."]}], "thresholds": [{"bond dissociation energy at 0 K": "ZrF4(PMe3) → ZrF4 + PMe3", "eV": {"ωB97M-V": 0.83, "PBE0-D3(BJ)": 0.88, "r²SCAN-D4": 0.85, "B2GP-PLYP-D3(BJ)": 0.96}, "agreement": "They agree on its sign, and span 0.13 eV (16% of ωB97M-V's).", "of_which_eV": {"zero-point": -0.04, "spin–orbit": 0.0}}, {"dissociative ionisation": "e⁻ + ZrF4(PMe3) → ZrF4⁺ + PMe3 + 2 e⁻", "eV": {"ωB97M-V": 14.63, "PBE0-D3(BJ)": 14.53, "r²SCAN-D4": 14.32, "B2GP-PLYP-D3(BJ)": 14.99}, "agreement": "They agree on its sign, and span 0.67 eV (5% of ωB97M-V's).", "of_which_eV": {"zero-point": -0.06, "spin–orbit": 0.0}, "dissociation_energy_of_ZrF4(PMe3)⁺_into_these_in_ωB97M-V_eV": 6.19}, {"dissociative ionisation": "e⁻ + ZrF4(PMe3) → ZrF4 + PMe3⁺ + 2 e⁻", "eV": {"ωB97M-V": 8.62, "PBE0-D3(BJ)": 8.46, "r²SCAN-D4": 8.37, "B2GP-PLYP-D3(BJ)": 8.64}, "agreement": "They agree on its sign, and span 0.27 eV (3% of ωB97M-V's).", "of_which_eV": {"zero-point": -0.06, "spin–orbit": 0.0}, "dissociation_energy_of_ZrF4(PMe3)⁺_into_these_in_ωB97M-V_eV": 0.17}, {"dissociative attachment": "e⁻ + ZrF4(PMe3) → ZrF4⁻ + PMe3", "eV": {"ωB97M-V": 0.28, "PBE0-D3(BJ)": 0.33, "r²SCAN-D4": 0.28, "B2GP-PLYP-D3(BJ)": 0.41}, "agreement": "They agree on its sign, and span 0.13 eV (46% of ωB97M-V's).", "of_which_eV": {"zero-point": -0.08, "spin–orbit": 0.0}, "dissociation_energy_of_ZrF4(PMe3)⁻_into_these_in_ωB97M-V_eV": 0.27}, {"ion pair": "e⁻ + ZrF4(PMe3) → ZrF4⁻ + PMe3⁺ + e⁻", "eV": {"ωB97M-V": 8.07, "PBE0-D3(BJ)": 7.9, "r²SCAN-D4": 7.79, "B2GP-PLYP-D3(BJ)": 8.09}, "agreement": "They agree on its sign, and span 0.30 eV (4% of ωB97M-V's).", "of_which_eV": {"zero-point": -0.1, "spin–orbit": 0.0}}]}], "notes": ["In ωB97M-V the lowest dissociative ionisation here is e⁻ + ZrF4(PMe3) → ZrF4 + PMe3⁺ + 2 e⁻, at 8.62 eV. It's the lowest in the other methods too.", "In ωB97M-V the lowest dissociative attachment here is e⁻ + ZrF4(PMe3) → ZrF4⁻ + PMe3, at 0.28 eV. It's the lowest in the other methods too."]}, "structures": [{"species": "ZrF4(PMe3)", "spin": "singlet", "in_ωB97X-D3(BJ)": {"parts": [{"part": "Zr", "count": 1, "Hirshfeld_charge_e": 0.83}, {"part": "F", "count": 4, "distances_Å": {"Zr–F": 1.926}, "Hirshfeld_charge_e": -0.29}, {"part": "PMe3", "count": 1, "distances_Å": {"Zr–P": 2.799}, "Hirshfeld_charge_e": 0.33}], "angles_degrees": {"F–Zr–F": [100, 117], "F–Zr–P": [79, 80, 81, 179]}, "zero_point_energy_eV": 3.352, "atoms_Å": "Zr 0.000 0.000 0.000; F 1.917 -0.106 0.144; F -0.957 -1.669 -0.089; F -0.449 0.544 1.791; F -0.725 1.491 -0.984; C 1.482 -2.352 -2.784; P 0.616 -0.762 -2.622; C 1.678 0.416 -3.510; C -0.842 -0.938 -3.693; H 2.429 -2.303 -2.228; H 1.689 -2.597 -3.837; H 0.862 -3.145 -2.340; H 1.879 0.087 -4.541; H 1.184 1.399 -3.529; H 2.630 0.520 -2.968; H -0.563 -1.225 -4.718; H -1.509 -1.704 -3.269; H -1.386 0.017 -3.716"}}, {"species": "ZrF4(PMe3)⁺", "spin": "doublet", "⟨S²⟩_in_ωB97M-V": 0.75, "starts_relaxed": {"by the learned potential": 22, "by DFT": 3}, "in_ωB97X-D3(BJ)": {"parts": [{"part": "Zr", "count": 1, "Hirshfeld_charge_e": 1.03, "Hirshfeld_spin": 0.05}, {"part": "F", "count": 3, "distances_Å": {"Zr–F": 1.909}, "Hirshfeld_charge_e": -0.25, "Hirshfeld_spin": 0.02}, {"part": "F", "count": 1, "distances_Å": {"Zr–F": 1.882}, "Hirshfeld_charge_e": -0.24, "Hirshfeld_spin": 0.0}, {"part": "PMe3", "count": 1, "distances_Å": {"Zr–P": 3.306}, "Hirshfeld_charge_e": 0.97, "Hirshfeld_spin": 0.88}], "angles_degrees": {"F–Zr–F": [104, 114], "F–Zr–P": [66, 180]}, "zero_point_energy_eV": 3.32, "atoms_Å": "Zr 0.000 0.000 0.000; F 1.862 -0.279 -0.313; F -0.822 -1.625 -0.576; F -0.423 0.494 1.766; F -0.514 1.287 -1.314; C 1.569 -2.428 -2.963; P 0.722 -0.864 -3.108; C 1.750 0.446 -3.749; C -0.864 -0.986 -3.917; H 2.485 -2.291 -2.370; H 1.832 -2.794 -3.971; H 0.910 -3.155 -2.468; H 2.022 0.216 -4.793; H 1.194 1.394 -3.712; H 2.662 0.525 -3.140; H -0.714 -1.283 -4.969; H -1.476 -1.741 -3.403; H -1.367 -0.009 -3.879"}}, {"species": "ZrF4(PMe3)⁻", "spin": "doublet", "⟨S²⟩_in_ωB97M-V": 0.75, "starts_relaxed": {"by the learned potential": 22, "by DFT": 3}, "in_ωB97X-D3(BJ)": {"parts": [{"part": "Zr", "count": 1, "Hirshfeld_charge_e": 0.39, "Hirshfeld_spin": 0.77}, {"part": "F", "count": 2, "distances_Å": {"Zr–F": 2.008}, "Hirshfeld_charge_e": -0.36, "Hirshfeld_spin": 0.02}, {"part": "F", "count": 1, "distances_Å": {"Zr–F": 1.997}, "Hirshfeld_charge_e": -0.37, "Hirshfeld_spin": 0.01}, {"part": "F", "count": 1, "distances_Å": {"Zr–F": 2.048}, "Hirshfeld_charge_e": -0.36, "Hirshfeld_spin": 0.05}, {"part": "PMe3", "count": 1, "distances_Å": {"Zr–P": 2.736}, "Hirshfeld_charge_e": 0.07, "Hirshfeld_spin": 0.13}], "angles_degrees": {"F–Zr–F": [94, 96, 121, 161], "F–Zr–P": [73, 83, 166]}, "zero_point_energy_eV": 3.301, "atoms_Å": "Zr 0.000 0.000 0.000; F 1.900 0.649 -0.034; F -1.606 -1.173 -0.273; F -0.250 0.222 1.969; F -0.646 1.430 -1.317; C 1.446 -2.452 -2.945; P 0.627 -0.871 -2.517; C 1.690 0.349 -3.361; C -0.855 -0.914 -3.581; H 2.419 -2.497 -2.435; H 1.593 -2.566 -4.032; H 0.830 -3.283 -2.569; H 1.860 0.108 -4.424; H 1.198 1.328 -3.266; H 2.649 0.404 -2.826; H -0.619 -1.117 -4.639; H -1.541 -1.682 -3.192; H -1.354 0.061 -3.481"}}], "run_times": ["ωB97X-D3(BJ) relaxations of a neutral species, with its vibrations, and its single points in four functionals and with spin–orbit coupling, and its ions at that structure, its Hartree–Fock orbitals and its dipole in small fields, in PySCF, 2 runs (17 to 18 atoms): 1,046 to 2,261 s each on 8 vCPUs (AMD EPYC).", "search over the ions' shapes, conformers and spins, with the learned potential OrbMol-v2, 4 runs (5 to 18 atoms): 17 to 79 s each on 4 vCPUs (AMD EPYC).", "ωB97X-D3(BJ) relaxations of a cation, with its vibrations, and its single points in four functionals and with spin–orbit coupling, in PySCF, 3 runs (17 to 18 atoms): 761 to 1,437 s each on 8 vCPUs (AMD EPYC, Intel Xeon).", "ωB97X-D3(BJ) relaxations of an anion, with its vibrations, and its single points in four functionals and with spin–orbit coupling, in PySCF, 3 runs (17 to 18 atoms): 888 to 2,551 s each on 8 vCPUs (AMD EPYC).", "search over shapes, conformers and spins, with the learned potential OrbMol-v2 (17 atoms): 61 s on 4 vCPUs (AMD EPYC).", "ωB97X-D3(BJ) relaxations of an anion, with its vibrations, and its single points in four functionals and with spin–orbit coupling, in PySCF (17 atoms): 1,361 s on 16 vCPUs (AMD EPYC).", "ωB97X-D3(BJ) relaxations of a neutral species, with its vibrations, and its single points in four functionals and with spin–orbit coupling, and its ions at that structure, its Hartree–Fock orbitals and its dipole in small fields, in PySCF, 3 runs (1 to 13 atoms): 14 to 419 s each on 4 vCPUs (AMD EPYC).", "ωB97X-D3(BJ) relaxations of a cation, with its vibrations, and its single points in four functionals and with spin–orbit coupling, in PySCF, 3 runs (1 to 13 atoms): 10 to 886 s each on 4 vCPUs (AMD EPYC).", "ωB97X-D3(BJ) relaxations of an anion, with its vibrations, and its single points in four functionals and with spin–orbit coupling, in PySCF, 2 runs (1 to 5 atoms): 13 to 472 s each on 4 vCPUs (AMD EPYC).", "ωB97X-D3(BJ) relaxations of an anion, in PySCF (13 atoms): 48 s on 4 vCPUs (AMD EPYC)."]}